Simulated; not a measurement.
{"formula": "GeSe", "space_group": "Pnma", "property": "relaxed structure and ground state", "method": {"name": "PBEsol", "program": "VASP 6.6.1", "in_general": "The crystal is relaxed with density functional theory in VASP, a plane-wave PAW code, using PBEsol, a GGA functional, with spin. DFT starts from a learned potential's guess (PET-MAD or PET-OMat) where that lies near the starting structure, and from the starting structure too where the guess goes far. A few collinear magnetic orders are tried wherever a moment survives, and the relaxation keeps the starting symmetry unless such an order lowers it. All this is at 0 K, for perfectly ordered crystals, without zero-point energy, spin–orbit coupling, a Hubbard U or long-range dispersion forces. VASP gives the energies, forces and stresses, and our own optimiser moves the atoms and the cell, with the stress corrected for the finite cutoff."}, "structure": {"cell": {"a": 10.684, "b": 3.845, "c": 4.298}, "sites": [["Ge", "4c", 0.1177, 0.25, 0.1096], ["Se", "4c", 0.3551, 0.25, 1.0051]], "relaxed_in": "PBEsol", "starting_structure": "a measured one from the Crystallography Open Database", "before_relaxation": {"space_group": "Pnma", "cell": {"a": 10.79, "b": 3.82, "c": 4.38}, "sites": [["Ge", "4c", 0.121, 0.25, 0.106], ["Se", "4c", 0.352, 0.25, 0.997]]}}, "values": {"volume_Å3_per_atom": 22.07, "density_g_per_cm3": 5.7, "formation_energy_eV_per_atom": -0.226, "band_gap_eV": 0.43, "least_direct_gap_eV": 0.75, "magnetic_order": "none"}, "measured": ["Measured at an unlisted temperature: a = 10.790 Å, b = 3.820 Å and c = 4.380 Å (Okazaki, Journal of the Physical Society of Japan 13, 1151, 1958; COD 1528768). The relaxed volume is 2.2% smaller. In the measured cell, the relaxed fractional coordinates put every atom within 0.05 Å of its measured place."], "notes_on_the_results": {"notes": ["Relaxed GeSe: space group Pnma, 8 atoms in the primitive cell, 22.07 Å³ per atom, 5.70 g/cm³", "Neighbours: Ge has 6 Se (3 at 2.58, 2 at 3.25 and 1 at 3.26 Å) [GeSe₃ trigonal pyramid; 1 more Se at 3.85 Å]. Se has 6 Ge (3 at 2.58, 2 at 3.25 and 1 at 3.26 Å). The shortest Ge–Ge distance is 3.30 Å.", "The strongest bonds, judged by their lengths, form layers, and the shortest contact between those is Ge–Se at 3.26 Å.", "Formation energy: −0.226 eV per atom, from Ge (space group Fd-3m) and trigonal Se (space group P3_121).", "Magnetism: no moments survive from a start with parallel spins.", "Band gap (PBEsol): 0.43 eV, indirect, from a point near k = (0, 0, 0.35) to a point near k = (0, 0, 0.07). The least direct gap is 0.75 eV, at a point near k = (0, 0, 0.08). Here k is in the reciprocal axes of the conventional cell."]}, "run_times": {"this_calculation": ["VASP, PBEsol single point (8 atoms, 24 k-points, spin-polarised, light settings): 20 s on 16 vCPUs (Intel Xeon).", "The learned potential PET-OMat, finite-difference Hessian to precondition DFT's relaxation, 3 runs (8 atoms): 8 to 16 s each on 4 vCPUs (Intel Xeon), summing to 33 s.", "VASP, PBEsol relaxation, 3 runs (8 atoms): from 64 s (60 k-points, 4 steps) to 1.8 min (60 k-points, 8 steps) on 16 vCPUs, summing to 4.3 min.", "VASP, PBEsol single point with band energies (8 atoms, 120 k-points, bands at 169 k-points): 97 s on 16 vCPUs (Intel Xeon).", "Together these used 1.7 vCPU-hours."]}}